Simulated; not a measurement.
{"formula": "CrFe2Zn", "space_group": "Cmm2", "property": "plasma frequency and Fermi velocity", "method": {"name": "r²SCAN", "program": "The DFT code and BoltzTraP2 26.3.1", "known_error": "In our tests on 28 metals, its plasma frequencies missed the measured ones by 13% in the median and were mostly too high, most of all in the magnets Fe and FeSn, at 1.7 and 2.6 times the measured."}, "notes": ["BoltzTraP2 interpolated the bands from 720 irreducible k-points. The sums over the Fermi surface are at 300 K, without spin–orbit coupling. The plasma frequency is Drude's, unscreened. All electrons are taken to have one mean free path λ, which isn't calculated. Correlations that make electrons heavier are left out.", "These are the figures of the magnetic order that is given, and can change much with that order.", "The remaining notes are on the crystal's structure and ground state.", "r²SCAN puts the magnetic metals Cr, Fe and Co too low in energy beside many of their compounds, so one that has been made can seem unstable, most of all where that element is among its competing phases.", "r²SCAN can give a metal moments that are too large, or that the real one lacks, and can choose the wrong order."], "caution": "The crystal's structure or ground state is in some doubt; see the notes after the results.", "structure": {"cell": {"a": 2.956, "b": 3.962, "c": 8.192}, "sites": [["Cr", "2a", 0, 0, 0], ["Fe", "2a", 0, 0, 0.4838], ["Fe", "2b", 0, 0.5, 0.2412], ["Zn", "2b", 0, 0.5, 0.7403]], "relaxed_in": "r²SCAN", "starting_structure": "a calculated one from the Alexandria database"}, "values": {"plasma_frequency_eV": 4.14, "rms_fermi_velocity_1e5_m_per_s": 3.78, "resistivity_times_mean_free_path_1e-16_ohm_m2": 12.1, "lowest_plasma_frequency_eV": 2.61, "highest_plasma_frequency_eV": 4.81, "resistivity_times_mean_free_path_along_best_axis_1e-16_ohm_m2": 8.88, "resistivity_times_mean_free_path_along_worst_axis_1e-16_ohm_m2": 31.6, "spin_polarisation_of_current_percent": 42}, "ground_state": {"method": "r²SCAN", "program": "dft", "energy_above_hull_meV_per_atom": 201, "magnetic_order": "ferrimagnetic", "kind_of_order_is_decided_in_this_method": false}, "notes_on_the_results": {"notes": ["The plasma frequency is 4.81 eV along b, 4.63 along a and 2.61 along c, with a root mean square of 4.14.", "The resistivity times λ is 8.88 × 10⁻¹⁶ Ω m² along a, 9.56 along b and 31.6 along c, with a harmonic mean of 12.1.", "The mean plasma frequency is 3.49 eV for the majority spin and 2.22 eV for the minority spin, which add in squares. In these sums the two spins have 0.32 and 0.23 states per eV and atom, with root-mean-square velocities of 4.17 and 3.16 × 10⁵ m/s. With one relaxation time, the current's spin polarisation is 42%, in favour of the majority spin.", "The remaining notes are on the crystal's structure and ground state.", "The magnetic order is undecided, since the lowest states are too close to rank with confidence."]}, "run_times": {"this_property": ["r²SCAN single point with band energies, 3 runs (4 atoms, 4,232 k-points, spin-polarised): from 17 s (bands at 720 k-points) to 50 s (bands at 290 k-points) on 16 vCPUs, summing to 1.7 min.", "BoltzTraP2, band interpolation and Boltzmann transport, 2 runs (4 atoms, 10 bands): 11 s (290 irreducible k-points) and 14 s (720 irreducible k-points) on 4 vCPUs (AMD EPYC).", "Together these used 29 vCPU-minutes."]}}